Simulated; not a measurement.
{"formula": "LuZrSb", "space_group": "I4/mmm", "property": "surface energy and work function", "of": {"face": "(0 0 1)", "termination": "Lu, with Sb at 0.63 Å beneath it as cut"}, "method": {"name": "r²SCAN on a slab", "program": "dft", "known_error": "In our r²SCAN tests, work functions were 0.2 eV too low on average and up to 0.7 (37 faces of 16 crystals), and five elements' mean surface energies within 21% of measurement; compounds' are untested."}, "notes": ["The surface stress is rough: in our test on one face of a metal, it went from 0.8 to 1.9 N/m with the mesh and the thickness.", "The cut breaks 22.3 Lu–Lu (3.86 Å) and 11.1 Lu–Sb (3.07 Å) bonds per nm², for the two new faces together.", "The slab is bare and stoichiometric. A learned potential (PET-OMat) chose its cut and starting positions, from which r²SCAN relaxed it. A reconstruction may have been missed, and no other thickness was tried.", "The values leave out spin–orbit coupling.", "The remaining notes are on the crystal's structure and ground state.", "A real form can lie above another if it is made at high pressure or temperature. DFT can also misrank two forms, as r²SCAN puts rutile above anatase, and hcp Co above bcc."], "caution": "Some of these results are doubtful; see the notes after them.", "structure": {"cell": {"a": 4.239, "c": 16.272}, "sites": [["Lu", "4e", 0, 0, 0.1751], ["Zr", "4c", 0, 0.5, 0], ["Sb", "4e", 0, 0, 0.3636]], "relaxed_in": "r²SCAN", "starting_structure": "a calculated one from the Materials Project", "slab": {"atoms": 12, "thickness_A": 16.3, "surface_cell": {"a": 4.24, "b": 4.24, "gamma": 90.0}}}, "values": {"surface_energy_J_per_m2": 0.9, "work_function_eV": 2.64, "tensile_surface_stress_averaged_over_directions_N_per_m": -0.7, "outer_atoms_move_out_from_slab_middle_A": {"Lu": -0.24}}, "ground_state": {"method": "r²SCAN", "program": "dft", "energy_above_hull_meV_per_atom": 12, "magnetic_order": "ferromagnetic", "kind_of_order_is_decided_in_this_method": false}, "notes_on_the_results": {"notes": ["Those differ slightly, which adds to the error of any difference between the runs, and can by itself fail a check.", "The slab loses the crystal's weak moments, of up to 0.03 μB, so its energy is counted from the crystal without them. A run can lose moments even where they would lower its energy, so a slab with moments may be lower.", "The remaining notes are on the crystal's structure and ground state.", "The crystal lies 12 meV per atom above another structure of this formula, one from our own calculations in space group P4/nmm.", "DFT often gives a metal weak moments that the real one lacks, so this one's may not be real."]}, "run_times": {"this_property": ["The learned potential PET-OMat, first guess at the structure, which DFT may not use (6 atoms): 11 s on 4 vCPUs (Intel Xeon).", "The learned potential PET-OMat, screening and relaxations of candidate slabs, 3 runs (at most 96 atoms): from 31 s (1 face) to 2.0 min (12 faces) on 16 vCPUs (AMD EPYC), summing to 3.1 min.", "r²SCAN relaxation in a fixed cell, 5 runs (spin-polarised, cell with vacuum, 5 steps): from 32 s (12 atoms, 81 k-points) to 10 min (36 atoms, 25 k-points) on 16 vCPUs (AMD EPYC), summing to 22 min.", "r²SCAN single point, 2 runs: 33 s (12 atoms, 169 k-points, cell with vacuum) and 55 s (6 atoms, 1,352 k-points) on 4 vCPUs (AMD EPYC).", "r²SCAN single point, 11 runs (spin-polarised): from 48 s (6 atoms, 1,352 k-points) to 11 min (36 atoms, 52 k-points, cell with vacuum) on 16 vCPUs (AMD EPYC), summing to 54 min.", "r²SCAN relaxation in a fixed cell, 2 runs (spin-polarised, cell with vacuum): 14 min (18 atoms, 45 k-points, 4 steps) and 56 min (36 atoms, 27 k-points, 7 steps) on 16 vCPUs (AMD EPYC).", "Together these used 40 vCPU-hours.", "These runs were for 6 cuts of its faces together."]}}